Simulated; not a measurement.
{"film": "amorphous InGaZnO₄ of low density (5.53 g/cm³)", "defect": "one added H", "method": "Plane-wave PAW DFT in VASP 6.6.1, with the potentials In_d, Ga_d_GW, Zn, O and H, at 450 eV, in a periodic amorphous cell of about 72 metal atoms, made self-consistent at the one k-point (¼, ¼, ¼). Each run begins with a rough one in PBEsol, which in a charged cell gives a BRMIX warning, as it starts from neutral atoms. Every run is a single point at a structure that r²SCAN relaxed in our DFT code, in a cell that a learned potential had quenched. A defect's structure is a minimum from a search about one site. It needn't be the lowest there, nor its charge the stable one. The cell has one defect for about 100 O, and a uniform background cancels any charge. Its O are matched to the perfect film's by the least movement, which also names any vacant site, and a distance from the defect is from the nearest of that site and its H. r²SCAN and LAK are meta-GGAs, and HSE06 is a screened hybrid. A shift is a core electron's binding energy, as XPS sees it, less its element's mean in the perfect cell. An initial-state shift has no hole, and is that of the depth of r²SCAN's 1s level, for the metals too. A shift with the hole comes from the cost in total energy of taking an electron from one atom's O 1s, In 3d, Ga 2p or Zn 2p shell and out of the cell, while the valence electrons relax, without spin, and the atoms and the other core electrons are held. That cost less the 1s level's depth is set against its mean over eight O, or two atoms of that metal, drawn at random from the perfect cell, and the difference is added to the initial-state shift. A defect's cell is aligned with the perfect one on the levels of the half of the atoms that lie furthest from the defect. The atoms described are any hydroxyl's O, the nearest metal to any H on metal and, where electrons are trapped, the nearby metal or pair of metals whose spheres gain most s electrons in r²SCAN. Beside an H, those must also match the metals that hold the electrons in our DFT code. If that leaves no O or no metal, the most changed one is added, which is that within 4 Å whose 1s level the defect moves most, up or down. In, Ga and Zn count as bonded to O within 2.65, 2.35 and 2.5 Å, and to H within 2.45, 2.2 and 2.25, and H to O within 1.3.", "film's_making": "The film is modelled by 8 cubic, periodic and stoichiometric cells of 168 atoms, with no surface and no hydrogen of their own. A learned potential cooled each from a melt, at 10 K/ps from 1,900 to 700 K, in a swollen box that it then released, which left it less dense, with wider voids. r²SCAN relaxed the cells to zero pressure, though a cube keeps a shear stress of about 1 GPa, and aged them: it put a vacancy (neutral, and +2) or a proton at each O, or a hydride beside each metal atom, relaxed, undid that and relaxed again, and kept any form that was over 0.04 eV lower with no O–O or metal–metal bond. A wider search can still find lower ones. A sputtered or ALD film isn't made so, and its structure may differ.", "known_errors": "An initial-state shift can have the wrong sign beside a defect: in our first 450 or so defects, r²SCAN's hole added 0.4 to 1.0 eV at a hydroxyl, and took 0.3 to 1.0 eV from a metal with trapped electrons, 0.2 ± 0.1 from a hydride's metal and 0.1 ± 0.2 from an O beside a vacancy. Beside a charged defect that was alone, with no free carriers, the shifts would be roughly 0.2 eV higher for each positive charge and lower for each negative one, which can be 100% of them, and that isn't added. The few drawn atoms leave the zero of the shifts with a hole unsure by about 0.04 eV, or 8% of a shift of 0.5 eV. In five defects' cells, a cutoff of 600 eV or four k-points moved r²SCAN's shifts by at most 0.01 eV, or 2% of their mean size. Between gases, such shifts were within about 5% of those of PySCF with all electrons, though each metal had only two or three gases. No larger cell was tried, and no second code has repeated a film.", "lab_check": "Against hydroxyls' measured O 1s shifts in eight crystalline hydroxides and oxyhydroxides, r²SCAN's were 14% (0.16 eV) off on average, mostly too small, which passes our bar of 25%. LAK's and HSE06's were 12% off. In amorphous InGaZnO₄, ZnGa₂O₄ and ZnAl₂O₄, seven separations of O 1s from a metal's line, less the same in that metal's own oxide, were 92% (0.23 eV) off in r²SCAN, which misses that bar, though the sources themselves scatter by 0.1 to 0.3 eV. The shifts of metal–metal bonds in GaSe and InSe had the right sign and were 33% too small, but are too few for a test. No shift at a vacancy or a hydride was checked.", "series": "XPS shifts: added H atoms in amorphous InGaZnO₄ of low density (5.53 g/cm³)", "cell": {"name": "cell 8, site 127", "atoms_with_no_defect": "In24 Ga24 Zn24 O96", "side_Å": 13.19, "film's_density_g/cm³": 5.53}, "charge": "−1", "hydrogen_is": "H on metal", "atoms_within_4_Å_of_the_defect_or_described_below,_by_their_numbers_in_this_cell,_xyz_in_Å": "H 168: 0.00 0.00 0.00; In 13: 1.12 -1.40 -0.40; In 6: -1.23 -0.63 1.84; O 148: -0.03 -2.34 1.21; O 103: -0.44 2.63 -0.16; O 165: -2.43 -1.48 0.41; O 149: 2.62 -0.76 1.00; O 158: 1.83 -0.36 -2.25; O 161: 0.44 0.11 3.01; O 127: -0.13 -2.71 -1.61; O 132: -1.87 1.34 2.20; O 110: -0.86 1.07 -2.91; Ga 43: -0.31 2.56 -1.97; Zn 49: -2.20 2.59 0.63; Ga 24: 2.16 -0.41 2.73; Ga 32: 0.57 0.10 -3.53; In 11: -3.40 -0.46 -1.03; In 23: -1.62 -3.39 0.02; O 78: -3.41 1.51 -0.47", "about_this_form": ["This form came from a search for H on metal, which usually isn't the lowest at this charge: in r²SCAN a hydroxyl beside a metal–metal bond is often lower."], "atoms": [{"line": "O 1s of atom 148", "is": "the most changed O within 4 Å", "neighbours_(and_how_many_O_each_metal_has)": "Zn at 1.89 Å (4 O), In at 2.18 Å (5 O), In at 2.20 Å (5 O), In at 2.24 Å (6 O)", "from_the_defect_Å": 2.63, "in_the_perfect_film": "Zn at 1.92 Å (4 O), In at 2.11 Å (5 O), In at 2.23 Å (5 O), In at 2.33 Å (6 O)", "moved_from_there_Å": 0.2, "initial-state_shift_in_r²SCAN_eV": -0.55, "of_which_the_change_from_the_perfect_film_eV": -0.54, "shift_with_the_hole_eV": {"r²SCAN": -0.74, "LAK": -0.76, "HSE06": -0.77}}, {"line": "In 3d of atom 13", "is": "the nearest metal to an H on metal", "neighbours": "O at 2.15, 2.18, 2.20, 2.23 and 2.33 Å; H at 1.84 Å; nearest metal In at 3.15 Å", "from_the_defect_Å": 1.84, "in_the_perfect_film": "O at 2.11, 2.11, 2.13, 2.15 and 2.18 Å; nearest metal In at 3.06 Å", "moved_from_there_Å": 0.4, "initial-state_shift_in_r²SCAN_eV": -0.15, "of_which_the_change_from_the_perfect_film_eV": -0.57, "shift_with_the_hole_eV": {"r²SCAN": -0.3, "LAK": -0.28, "HSE06": -0.33}}], "other_atoms_within_4_Å": {"columns": "the atom (and its neighbours), its distance from the defect in Å, its initial-state shift in r²SCAN, and the change in that from the perfect film, in eV", "rows": ["In 6 (5 O and 1 H, was 5 O) 2.30 -0.40 -0.33", "O 103 (Ga2Zn) 2.67 0.20 -0.22", "O 165 (In3) 2.88 -0.61 -0.32", "O 149 (InGa2) 2.91 0.26 -0.38", "O 158 (InGa2) 2.92 0.30 -0.40", "O 161 (In2GaZn) 3.04 0.01 -0.04", "O 127 (In4) 3.16 -0.17 -0.22", "O 132 (In3Zn) 3.19 -0.44 -0.07", "O 110 (Ga2Zn) 3.22 0.00 -0.09", "Ga 43 (4 O) 3.25 -0.28 -0.13", "Zn 49 (4 O, was 5 O) 3.46 -0.46 -0.07", "Ga 24 (4 O) 3.51 0.04 -0.12", "Ga 32 (4 O) 3.58 -0.06 -0.17", "In 11 (4 O) 3.59 -0.30 -0.04", "In 23 (6 O) 3.75 -0.29 -0.20", "O 78 (InGaZn) 3.76 -0.29 0.00"]}, "initial-state_shifts_in_r²SCAN_of_the_cell's_96_O": {"mean_change_from_the_perfect_film_of_the_10_within_4_Å_eV": -0.23, "greatest_eV": {"here": 1.09, "at_the_same_sites_in_the_perfect_film": 1.15}, "number_over_+0.8_eV": {"here": 2, "at_the_same_sites_in_the_perfect_film": 2}}, "rough_addition_to_the_shifts_beside_the_defect_if_it_were_alone,_with_no_background_or_free_carriers,_as_a_point_charge_in_the_film's_calculated_static_permittivity_eV": -0.23, "mean_seconds_for_one_hole_on_16_vCPUs,_with_the_last_two_starting_from_r²SCAN's_orbitals": {"the start in PBEsol": 358, "r²SCAN": 584, "LAK": 701, "HSE06": 3550}, "run_times": ["r²SCAN ground state, with core levels and field gradients, in VASP, 2 runs (168 to 169 atoms): 626 to 925 s each on 16 vCPUs (AMD EPYC, Intel Xeon).", "single points with a core hole in r²SCAN, then LAK, then HSE06, in VASP, 2 runs (169 atoms): 4,999 to 5,392 s each on 16 vCPUs (AMD EPYC).", "LAK ground state, with core levels and field gradients, in VASP (169 atoms): 793 s on 16 vCPUs (AMD EPYC).", "HSE06 ground state, with core levels and field gradients, in VASP (169 atoms): 4,496 s on 16 vCPUs (AMD EPYC)."]}